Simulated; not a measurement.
{"formula": "C10H6N6O3", "space_group": "P-1", "property": "electric field gradients and quadrupole couplings", "method": {"name": "r²SCAN+rVV10", "program": "dft", "known_error": "In our tests on 74 crystals, 83 quadrupole couplings of various elements lay typically 10% from the measured ones, and within 25% four times in five, though small ones can be far off."}, "notes": ["The gradients are for atoms at rest. Vzz is the tensor's principal value of largest size. A coupling is the size of eQVzz/h, for the isotope's tabulated quadrupole moment Q (Stone, IAEA, INDC(NDS)-0833, 2021). A site's number counts its element's sites in the structure's order.", "Our tests had no ²H, and no ¹⁴N in a molecule. Where water or a CH₃, NH₃ or NH₄ group turns, a measured coupling is an average, and can be far smaller.", "The remaining notes are on the crystal's structure and ground state.", "In a crystal of molecules, the gap in r²SCAN+rVV10 was typically 35 to 45% narrower than by G₀W₀ in our tests."], "caution": "Some of these results are doubtful; see the notes after them.", "values": {"sites": {"C1": {"Vzz_1e21_V_per_m2": 3.58, "asymmetry": 0.12}, "C2": {"Vzz_1e21_V_per_m2": 3.31, "asymmetry": 0.11}, "C3": {"Vzz_1e21_V_per_m2": 3.03, "asymmetry": 0.32}, "C4": {"Vzz_1e21_V_per_m2": 4.18, "asymmetry": 0.28}, "C5": {"Vzz_1e21_V_per_m2": 3.25, "asymmetry": 0.35}, "C6": {"Vzz_1e21_V_per_m2": -2.6, "asymmetry": 0.62}, "C7": {"Vzz_1e21_V_per_m2": -3.05, "asymmetry": 0.25}, "C8": {"Vzz_1e21_V_per_m2": -2.63, "asymmetry": 0.96}, "C9": {"Vzz_1e21_V_per_m2": -1.35, "asymmetry": 0.16}, "C10": {"Vzz_1e21_V_per_m2": 3.52, "asymmetry": 0.06}, "H1": {"Vzz_1e21_V_per_m2": 2.85, "asymmetry": 0.04, "isotope": "2H", "quadrupole_coupling_size_MHz": 0.197, "highest_NQR_line_MHz": 0.15}, "H2": {"Vzz_1e21_V_per_m2": 2.76, "asymmetry": 0.14, "isotope": "2H", "quadrupole_coupling_size_MHz": 0.191, "highest_NQR_line_MHz": 0.15}, "H3": {"Vzz_1e21_V_per_m2": 2.86, "asymmetry": 0.04, "isotope": "2H", "quadrupole_coupling_size_MHz": 0.197, "highest_NQR_line_MHz": 0.15}, "H4": {"Vzz_1e21_V_per_m2": 2.82, "asymmetry": 0.08, "isotope": "2H", "quadrupole_coupling_size_MHz": 0.195, "highest_NQR_line_MHz": 0.15}, "H5": {"Vzz_1e21_V_per_m2": 2.69, "asymmetry": 0.07, "isotope": "2H", "quadrupole_coupling_size_MHz": 0.186, "highest_NQR_line_MHz": 0.143}, "H6": {"Vzz_1e21_V_per_m2": 2.83, "asymmetry": 0.05, "isotope": "2H", "quadrupole_coupling_size_MHz": 0.196, "highest_NQR_line_MHz": 0.149}, "O1": {"Vzz_1e21_V_per_m2": -22.2, "asymmetry": 0.65, "isotope": "17O", "quadrupole_coupling_size_MHz": 13.7, "highest_NQR_line_MHz": 3.85}, "O2": {"Vzz_1e21_V_per_m2": -15.7, "asymmetry": 0.16, "isotope": "17O", "quadrupole_coupling_size_MHz": 9.75, "highest_NQR_line_MHz": 2.91}, "O3": {"Vzz_1e21_V_per_m2": -22.1, "asymmetry": 0.66, "isotope": "17O", "quadrupole_coupling_size_MHz": 13.7, "highest_NQR_line_MHz": 3.83}, "N1": {"Vzz_1e21_V_per_m2": -1.95, "asymmetry": 0.72, "Vzz_axis": "towards a neighbouring N", "isotope": "14N", "quadrupole_coupling_size_MHz": 0.962, "highest_NQR_line_MHz": 0.896}, "N2": {"Vzz_1e21_V_per_m2": 8.99, "asymmetry": 0.09, "Vzz_axis": "at 88° to its shortest bond (to N)", "isotope": "14N", "quadrupole_coupling_size_MHz": 4.45, "highest_NQR_line_MHz": 3.44}, "N3": {"Vzz_1e21_V_per_m2": -9.38, "asymmetry": 0.13, "Vzz_axis": "at 65° to its shortest bond (to N)", "isotope": "14N", "quadrupole_coupling_size_MHz": 4.64, "highest_NQR_line_MHz": 3.63}, "N4": {"Vzz_1e21_V_per_m2": -8.58, "asymmetry": 0.93, "Vzz_axis": "at 44° to its shortest bond (to N)", "isotope": "14N", "quadrupole_coupling_size_MHz": 4.24, "highest_NQR_line_MHz": 4.16}, "N5": {"Vzz_1e21_V_per_m2": -2.09, "asymmetry": 0.26, "Vzz_axis": "at 62° to its shortest bond (to O)", "isotope": "14N", "quadrupole_coupling_size_MHz": 1.03, "highest_NQR_line_MHz": 0.842}, "N6": {"Vzz_1e21_V_per_m2": -5.64, "asymmetry": 0.45, "Vzz_axis": "at 88° to its shortest bond (to C)", "isotope": "14N", "quadrupole_coupling_size_MHz": 2.79, "highest_NQR_line_MHz": 2.41}}}, "structure": {"cell": {"a": 5.549, "b": 5.42, "c": 17.354, "alpha": 89.04, "beta": 93.35, "gamma": 90.47}, "sites": [["C", "2i", 0.0352, 0.4897, 0.1744], ["C", "2i", 0.1081, 0.4687, 0.0997], ["C", "2i", 0.1519, 0.6524, 0.2254], ["C", "2i", 0.2197, 0.452, 0.5844], ["C", "2i", 0.2943, 0.6165, 0.0747], ["C", "2i", 0.3378, 0.8011, 0.2011], ["C", "2i", 0.3574, 0.1265, 0.3], ["C", "2i", 0.406, 0.7839, 0.1249], ["C", "2i", 0.4472, 0.7566, 0.6635], ["C", "2i", 0.4519, 0.5444, 0.6122], ["H", "2i", 0.0202, 0.3373, 0.0608], ["H", "2i", 0.0442, 0.5225, 0.5967], ["H", "2i", 0.1112, 0.6241, 0.8064], ["H", "2i", 0.1039, 0.6621, 0.2848], ["H", "2i", 0.1648, 0.1483, 0.3031], ["H", "2i", 0.3493, 0.6098, 0.0161], ["O", "2i", 0.2922, 0.1278, 0.9569], ["O", "2i", 0.3542, 0.5487, 0.403], ["O", "2i", 0.4078, 0.8359, 0.8841], ["N", "2i", 0.2225, 0.2573, 0.541], ["N", "2i", 0.2391, 0.0908, 0.5041], ["N", "2i", 0.2418, 0.8605, 0.6873], ["N", "2i", 0.2982, 0.0308, 0.7367], ["N", "2i", 0.4165, 0.0487, 0.9069], ["N", "2i", 0.4568, 0.961, 0.2548]], "relaxed_in": "r²SCAN+rVV10", "starting_structure": "a measured one from the Crystallography Open Database"}, "ground_state": {"method": "r²SCAN+rVV10", "program": "dft", "energy_above_hull_meV_per_atom": 475, "magnetic_order": "none"}, "notes_on_the_results": {"notes": ["By Löwdin's projections, N2's p orbital along the axis of Vzz holds 0.89 electrons, and the two across it 1.26 each on average; N3's p orbital along the axis of Vzz holds 1.54 electrons, and the two across it 1.10 each on average; N4's p orbital along the axis of Vzz holds 1.46 electrons, and the two across it 1.06 each on average. These counts move charge from anions to cations, so they compare only between sites with like neighbours, and to about 0.03 electron. In our tests such counts followed large changes of a gradient, but not always those of about 10%.", "Where the asymmetry is near 1, Vzz's sign and axis say little.", "The remaining notes are on the crystal's structure and ground state.", "Its volume ends 9% smaller than in the measured structure from which it began. The calculation leaves out thermal and zero-point expansion."]}, "run_times": {"this_property": ["r²SCAN+rVV10 single point with electric field gradients (50 atoms, 84 k-points): 33 s on 16 vCPUs (Intel Xeon).", "r²SCAN+rVV10 single point (50 atoms, 84 k-points): 33 s on 16 vCPUs (Intel Xeon).", "Together these used 18 vCPU-minutes."]}}